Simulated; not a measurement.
{"formula": "KPuF6", "space_group": "P-31c", "property": "relaxed structure and formation energy", "method": {"name": "r²SCAN", "program": "dft", "known_error": "On compounds of Pa to Cm in our tests, with or without rVV10, it missed over 50 measured formation enthalpies by 0.07 to 0.08 eV per atom and 147 volumes by 2.2% on average."}, "notes": ["The values with spin–orbit coupling rest on a further run, with no atom moved and the spins started along c. All the others leave it out. With Pa to Cm we haven't tested the coupling's effect on the formation energy against measurement, and it can differ much between functionals and between programs.", "The hull is built from a list of measured and predicted phases of these elements, in the same method. Most of those were relaxed by a learned potential and then loosely by DFT, which in a few left the potential's cell as it was.", "In our tests the cohesive energies of Th to Cm missed by up to 1 eV per atom.", "The density takes Pu's mass number as 244.", "The formation energy is relative to bcc K, distorted δ-Pu (not its usual form, antiferromagnetic in r²SCAN, unlike the real metal) and F₂ molecules.", "A partly filled 5f shell has several states in r²SCAN, and a calculation can end in one that is up to 0.1 eV per atom above the lowest, with another gap and another ranking of the magnetic orders.", "The moments on plutonium are the spins alone, without the orbital moment, which opposes the spin and is usually as large or larger. The real moments on plutonium, and their order, may be quite different, or they may vanish.", "Plutonium has no stable isotope, so this crystal is radioactive.", "r²SCAN can choose the wrong magnetic order, or give one to a crystal that really has none."], "caution": "Some of these results are doubtful; see the notes after them.", "structure": {"cell": {"a": 5.492, "c": 12.173}, "sites": [["K", "2c", "1/3", "2/3", 0.25], ["Pu", "2b", 0, 0, 0], ["F", "12i", 0.0023, 0.3031, 0.1007]], "relaxed_in": "r²SCAN", "before_relaxation": {"source": "a calculated one from the Alexandria database", "space_group": "P-31c", "cell": {"a": 5.934, "c": 11.551}, "sites": [["K", "2c", "1/3", "2/3", 0.25], ["Pu", "2b", 0, 0, 0], ["F", "12i", 0.0134, 0.2894, 0.1051]]}}, "values": {"formation_energy_eV_per_atom": -3.381, "energy_above_hull_meV_per_atom": 0, "cohesive_energy_eV_per_atom": 4.55, "band_gap_eV": 1.66, "gap_is_direct": true, "least_direct_gap_eV": 1.66, "density_g_per_cm3": 4.15, "volume_Å3_per_atom": 19.87, "magnetic_order": "ferromagnetic", "kind_of_order_is_decided_in_this_method": false, "net_moment_μB_per_formula_unit": 3.0, "formation_energy_with_spin_orbit_eV_per_atom": -3.43, "band_gap_with_spin_orbit_eV": 1.59, "dimensions_of_bonding": 3, "is_polar": false, "nearest_neighbours_Å": {"Pu–F": 2.06, "K–F": 2.64}, "neighbours": {"K": "6 F at 2.64 Å [KF₆ octahedron, angles 78 to 107°]", "Pu": "6 F at 2.06 Å [PuF₆ octahedron]", "F": "1 Pu at 2.06 Å and 1 K at 2.64 Å"}, "lowest_mixture_of_other_formulas": [{"formula": "K2PuF7", "space_group": "C2/c", "share_of_atoms": 0.536, "formation_energy_eV_per_atom": -3.346, "structure_is_from": "Alexandria"}, {"formula": "PuF6", "space_group": "Pnma", "share_of_atoms": 0.25, "formation_energy_eV_per_atom": -2.986, "structure_is_from": "Alexandria"}, {"formula": "KPu2F9", "space_group": "Pnma", "share_of_atoms": 0.214, "formation_energy_eV_per_atom": -3.819, "structure_is_from": "the Materials Project"}], "energy_above_that_mixture_meV_per_atom": -24}, "notes_on_the_results": {"notes": ["DFT reaches this structure both by itself and after a learned potential has taken the relaxation's first steps. No distortion of lower symmetry was looked for, except any that an order of spins or orbitals brings, so the crystal may be unstable against one.", "The lowest orders that were compared lie within 1 meV per magnetic atom of each other, so in this method the crystal would order only below about 10 K, if at all, unless other pairs of spins couple more strongly.", "Another structure of this formula, one from OQMD in space group R-3m, lies 19 meV per atom above the crystal.", "The magnetic order is undecided, since the lowest states are too close to rank with confidence.", "The band gap is direct, at M. Both edges of the gap belong to the majority spin. r²SCAN puts the filled 5f levels of plutonium too high and the empty ones too low, so the real gap may be much wider than r²SCAN's, as it was by 1.5 to 2 eV in our tests of three dioxides."]}, "run_times": {"relaxation_and_ground_state": ["The learned potential PET-OMat, first guess at the structure, which DFT may not use (16 atoms): 13 s on 4 vCPUs (AMD EPYC).", "r²SCAN single point, 8 runs: from 12 s (16 atoms, 32 k-points, light settings) to 4.4 min (32 atoms, 16 k-points, spin-polarised, light settings) on 4 vCPUs (Intel Xeon), summing to 15 min.", "r²SCAN single point, 26 runs (spin-polarised): from 23 s (16 atoms, 75 k-points, light settings) to 2.0 min (16 atoms, 150 k-points) on 16 vCPUs, summing to 27 min.", "r²SCAN relaxation, 8 runs (spin-polarised): from 19 s (16 atoms, 32 k-points, 4 steps) to 7.8 min (32 atoms, 75 k-points, 7 steps) on 16 vCPUs, summing to 22 min.", "r²SCAN single point with band energies, 2 runs (16 atoms, 150 k-points, spin-polarised): 61 s (bands at 19 k-points) and 62 s (bands at 37 k-points) on 16 vCPUs (AMD EPYC).", "r²SCAN single point with band energies (16 atoms, 32 k-points, bands at 13 k-points, spin-polarised): 2.2 min on 4 vCPUs (Intel Xeon).", "r²SCAN+SOC single point with band energies (16 atoms, 32 k-points, bands at 13 k-points): 48 s on 16 vCPUs (AMD EPYC).", "Together these used 15 vCPU-hours."]}}